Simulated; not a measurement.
{"title": "Electromigration: the electrons' wind on Al as it jumps into a vacancy of Al3Zr", "method": "Plane-wave PAW DFT, at 570 eV with a Fermi–Dirac smearing of 0.1 eV and no spin–orbit coupling, in a cell of 72 sites at the cold lattice. r²SCAN relaxed this named jump's ends, from shaken starts, and its path, by a nudged elastic band of five images that also tried three routes to the side, and searched its start and top for lower electronic states. Other routes through the crystal weren't searched here. On a spline through that band, and with no further relaxation, 11 images gave self-consistent Hamiltonians on 4×4×4 k-points, which the program projected on s, p and d orbitals on 2×2×2. The highest energy is that of a parabola through the top three. The wind is from our own script, and not from that program. It sets each Hamiltonian into the infinite crystal, solves for the scattered waves at the Fermi level (broadened by 0.06 eV) to all orders, fills them as a current would with one relaxation time for all, and sums their work on the atom and its yielding neighbours. Between images it interpolates the Hamiltonians by a cubic, and takes more points of that wherever the force peaks. PBEsol, RPBE and LAK take the same path, scaled to each one's own volume of the crystal, and start from the same spin state. This is a jump in the bulk, whereas atoms in a thin line mostly move along its boundaries and faces. LAK's energies aren't given.", "our tests": "From cells of 64 sites to ones of 108 or 125, r²SCAN's K changed by 1 to 11% for the own atoms of Al, Cu and Mo, by 9 µΩ·cm (over half of a value near zero) for Rh's, and by 40% for Ni in NiAl. From about 100 sites to twice as many, it changed by 7% for that jump and by 4% for one of Al in CuAl2. Twice as many images changed it by 2% or less for Mn in Cu and Nb in Al3Nb, by 3 and 12 µΩ·cm (17% and nearly all, of values near zero) for Ir in IrAl and Rh in RhSi, and by 6 to 48% for Co in Cu, Rh, Ir, W and Co2Si, whose electronic state seems to switch on the way. A band of 11 images changed it by at most 5% in five crooked jumps, and twice the broadening raised Mo's by 11%. On unrelaxed jumps in PBEsol, a rough second route through the program's own linear response gave the force at the top within about 15% in Cu and Al and 35% in Mo. The single relaxation time is untested, and matters most where electrons and holes nearly cancel.", "lab check": "This method missed its lab check. Against 14 firmly measured effective charges times resistivities, nearly all in noble or simple metals, the main method had the wrong sign in 1 (sodium, whose cold cell distorted), and erred by a factor of 1.7 on average, with a wrong sign counted as tenfold. Against 14 less certain ones it had the wrong sign in 4, and the factor was 3.3. In transition metals its sign was wrong in 3 of 4. Most measurements include the direct force, and laboratories differ severalfold. We found none for Ru, Mo, Rh, Ir, W or a compound.", "host": {"formula": "Al3Zr", "structure": "D023", "space group": "I4/mmm (139)", "a, b and c in r²SCAN, Å": [4.002, 4.002, 17.221]}, "jump": {"sites": "from the Al site 4d to the Al site 4e", "length, Å": 2.93, "in units of a, b and c": [-0.5, 0.0, 0.12], "its path, in r²SCAN": "With its copies this jump leads only within layers. By itself it then carries matter only that way, so K along the jump needn't be that of the drift."}, "result": {"about": "K is the current's work over the whole jump, divided by the jump's length, the charge e and the current density. It's negative where the atom is pushed along the electrons' flow, towards the anode, and K over the metal's resistivity is the wind's part of this jump's effective charge Z*. The field's direct force isn't in it. An element's measured Z* combines all the jumps that carry it through the crystal, and a solute's also has the flow of vacancies around it.", "the wind's coefficient K, in µΩ·cm, for a current along the jump": {"r²SCAN": -78, "PBEsol": -65, "RPBE": -70, "LAK": -85}, "K with the Fermi level 0.05 eV lower and higher, in r²SCAN": [-87, -70], "direction": "As calculated, with the current along the jump, the wind pushes it along the electrons' flow in each method, and their range is 27% of their mean. K's real sign may be the opposite, since this method often had the wrong sign against the few, uncertain measurements in transition metals. This record's doubts may reach the sign too.", "K for other currents, over the jump's length in their direction, in r²SCAN": {"along c": -46, "across c": -114}, "the size of its mean force at 10 MA/cm², in r²SCAN, eV/µm": 0.078, "the highest energy over the start, with no current, eV": {"r²SCAN": 1.18, "PBEsol": 1.07, "RPBE": 1.01}, "rates": {"about": "The common logarithm of (kT/h) exp(−E/kT), per second, for this jump once the vacancy is there, with the highest energy as E. The prefactor is assumed, so it may be a power of ten or two off. In our tests, larger cells changed such barriers by up to 7%, or by up to about 2.5 powers of ten at 105 °C.", "105 °C": {"r²SCAN": -2.8, "PBEsol": -1.4, "RPBE": -0.6}, "400 °C": {"r²SCAN": 4.3, "PBEsol": 5.1, "RPBE": 5.6}}, "the highest energy over the end, for the jump back, eV": {"r²SCAN": 0.63, "PBEsol": 0.6, "RPBE": 0.53}}, "along the path, in r²SCAN": {"the atom's progress along the jump at each image, Å": [0.03, 0.28, 0.55, 0.84, 1.14, 1.44, 1.75, 2.05, 2.34, 2.6, 2.83], "energy at each image, eV": [0.0, 0.12, 0.42, 0.78, 1.06, 1.18, 1.12, 0.96, 0.76, 0.61, 0.55], "K in each stretch between images, µΩ·cm": [-85, -89, -95, -95, -85, -81, -81, -79, -69, -44], "its nearest atoms in r²SCAN, Å": {"at the start": ["2 Al at 2.82", "2 Al at 2.84", "1 Al at 2.90", "2 Al at 2.94", "2 Zr at 3.01", "1 Zr at 3.03", "1 Zr at 3.05"], "at the top": ["2 Al at 2.51", "2 Zr at 2.81", "1 Al at 2.86"]}, "the whole defect's resistivity, µΩ·cm per at.%": {"by our script, with Ziman's formula, along the jump": {"at the start": 34.7, "at the middle image": 20.9}, "at the start, as a mean over directions": {"by that formula": 29.5, "by the program's own solver, in r²SCAN": 21.3}}}, "doubts": ["Some of these results are doubtful; see the notes after them."], "series": ["The electrons' wind on the host atoms in conductors for wiring"], "structures, in r²SCAN": {"crystal": {"primitive vectors, Å": [[0.0, -4.0022, 0.0], [-4.0022, 0.0, 0.0], [2.0011, -2.0011, -8.6106]], "atoms, Å": ["Zr -2.0011 -2.0011 -6.5657", "Zr 0 -4.0022 -2.0449", "Al -2.0011 0 0", "Al 0 -2.0011 0", "Al 0 -2.0011 -4.3053", "Al -2.0011 -4.0022 -4.3053", "Al -2.0011 -2.0011 -2.1613", "Al 0 -4.0022 -6.4493"], "supercell, in primitive vectors": [[0, 3, 0], [-3, 0, 0], [1, 2, 1]]}, "the jump's two sites, Å": [[0.0, -2.0011, -4.3053], [-2.0011, -2.0011, -2.1613]], "the atom and its nearest at the start, from its first site": ["Al -0.009 0 0.029", "Al -2.001 1.992 0.029", "Al -2 -1.993 0.027", "Al 2.003 2.001 0.001", "Al 2.004 -2.002 0.001", "Al 1.973 0.002 2.143", "Al -0.002 1.999 -2.123", "Al -0.002 -2.001 -2.127", "Zr 0.018 -2.015 2.264", "Zr 0.02 2.021 2.266", "Zr -2.003 -0.002 -2.248", "Zr 2.001 -0.001 -2.266", "Al -3.994 0.001 0.027", "Al 0 -4.003 0.001", "Al 0 4.004 0.001", "Al 4.002 0 -0.005", "Al -0.023 0 4.274", "Al 0 -0.001 -4.303", "Al -1.999 -3.97 2.144", "Al -1.999 3.974 2.143"], "the atom and its nearest at the top, from its first site": ["Al -1.274 0.003 0.855", "Al -2.042 2.212 -0.047", "Al -2.042 -2.209 -0.045", "Zr 0.002 2.062 2.284", "Zr 0.002 -2.058 2.284", "Al -4.001 0.001 0.01", "Zr -2.027 -0.001 -2.233", "Al 1.926 0.001 2.037", "Al -0.023 0 4.258", "Zr -3.986 2.002 2.253", "Zr -3.986 -2 2.255", "Al -0.001 1.97 -2.062", "Al -0.001 -1.973 -2.064", "Al 1.972 1.982 0", "Al 1.975 -1.984 -0.001", "Al -2.003 1.992 4.288", "Al -2.002 -1.992 4.289", "Al -2.008 4.01 2.181", "Al -2.008 -4.008 2.182", "Al 0.026 4.028 0.01", "Al 0.027 -4.028 0.009"]}, "notes_on_the_results": {"doubts": ["Our script's resistivity of the defect at rest is 38% above that of the program's own solver, so its models or its single relaxation time may not suit this case."]}, "run_times": ["r²SCAN relaxation of the perfect crystal (8 atoms): 19 s on 8 vCPUs (AMD EPYC).", "r²SCAN relaxations and nudged elastic band in the DFT code (71 atoms): 1,063 s on 16 vCPUs (AMD EPYC).", "r²SCAN single points along a jump, with their models in local orbitals, in the DFT code (71 atoms): 1,244 s on 16 vCPUs (AMD EPYC).", "PBEsol stresses of the perfect crystal, for its volume, in the DFT code (8 atoms): 44 s on 8 vCPUs (AMD EPYC).", "PBEsol single points along a jump, with their models in local orbitals, in the DFT code (71 atoms): 1,324 s on 16 vCPUs (AMD EPYC).", "RPBE stresses of the perfect crystal, for its volume, in the DFT code (8 atoms): 45 s on 8 vCPUs (AMD EPYC).", "RPBE single points along a jump, with their models in local orbitals, in the DFT code (71 atoms): 1,740 s on 16 vCPUs (Intel Xeon 6975P-C).", "LAK stresses of the perfect crystal, for its volume, in the DFT code (8 atoms): 39 s on 8 vCPUs (AMD EPYC).", "LAK single points along a jump, with their models in local orbitals, in the DFT code (71 atoms): 1,925 s on 16 vCPUs (Intel Xeon 6975P-C).", "r²SCAN residual resistivity in the DFT code (71 atoms): 92 s on 16 vCPUs (AMD EPYC)."]}